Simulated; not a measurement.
{"series": "Loss of SiMe3 from Y(SiMe3)Z2 as a radical, in the gas", "what_changes": "the ligand Z, which stays", "about": "These values are gathered from the members' own records, and the series may have further members that aren't given here. A pair of members is compared in the methods that have both. The methods disagree on it if two put it in opposite orders, each by more than any stated margin, and it's otherwise too close to tell if one is within that margin. Signs are counted likewise. A percentage is null where the mean size is within the margin. Agreement between methods doesn't show that they're right.", "quantities": [{"quantity": "the reaction's enthalpy at 298 K, in kJ/mol", "methods_and_checks": ["Single points, in Gaussian bases, on PBE0-D3(BJ) structures, with shared vibrational and spin–orbit terms. CCSD(T) is in a triple-zeta basis, with MP2's correction to quadruple zeta. A member may never have been made. The check that follows covers only the members that are marked as within it. On 30 measured transition metals' bond enthalpies (nearly all to F, Cl or methyl, and none of them to Zr or Hf), ωB97M-V is off by a mean of 18 kJ/mol (4.8%), and passes the marks that were set beforehand."], "members": [{"member": "YCp2(SiMe3) (Z = Cp)", "note": "The DFT code warned of YCp2 in CCSD(T) (large singles), so that method's value is less sure.", "ωB97M-V": 259.3, "PBE0-D3(BJ)": 239.3, "r²SCAN-D4": 225.6, "ωB97M(2)": 245.6, "CCSD(T)": 255.6}, {"member": "Y(SiMe3)3 (Z = SiMe3, trimethylsilyl)", "ωB97M-V": 228.4, "PBE0-D3(BJ)": 210.8, "r²SCAN-D4": 199.9, "ωB97M(2)": 221.4, "CCSD(T)": 232.6}], "agreement": {"margin": 4.0, "all methods": {"on_each_member's_sign": {"agree": 2, "disagree": 0}, "on_each_pair's_order": {"agree": 1, "disagree": 0}}, "PBE0-D3(BJ) against ωB97M-V": {"on_each_member's_sign": {"agree": 2, "disagree": 0}, "on_each_pair's_order": {"agree": 1, "disagree": 0}, "mean_difference": -18.8, "mean_absolute_difference_as_percent_of_the_mean_size": 7.7, "mean_absolute_difference_in_changes_between_members_as_percent_of_their_mean_size": 7.8}, "r²SCAN-D4 against ωB97M-V": {"on_each_member's_sign": {"agree": 2, "disagree": 0}, "on_each_pair's_order": {"agree": 1, "disagree": 0}, "mean_difference": -31.1, "mean_absolute_difference_as_percent_of_the_mean_size": 12.8, "mean_absolute_difference_in_changes_between_members_as_percent_of_their_mean_size": 16.8}, "ωB97M(2) against ωB97M-V": {"on_each_member's_sign": {"agree": 2, "disagree": 0}, "on_each_pair's_order": {"agree": 1, "disagree": 0}, "mean_difference": -10.4, "mean_absolute_difference_as_percent_of_the_mean_size": 4.2, "mean_absolute_difference_in_changes_between_members_as_percent_of_their_mean_size": 21.7}, "CCSD(T) against ωB97M-V": {"on_each_member's_sign": {"agree": 2, "disagree": 0}, "on_each_pair's_order": {"agree": 1, "disagree": 0}, "mean_difference": 0.25, "mean_absolute_difference_as_percent_of_the_mean_size": 1.6, "mean_absolute_difference_in_changes_between_members_as_percent_of_their_mean_size": 25.6}}}, {"quantity": "the length of the bond that breaks, in Å", "methods_and_checks": ["Relaxed in PBE0-D3(BJ), in the DFT code. On 33 measured gas-phase bond lengths, PBE0-D3(BJ) is off by a mean of 0.009 Å (0.5%), and passes the marks that were set beforehand."], "members": [{"member": "YCp2(SiMe3) (Z = Cp)", "PBE0-D3(BJ)": 2.922}, {"member": "Y(SiMe3)3 (Z = SiMe3, trimethylsilyl)", "PBE0-D3(BJ)": 2.884}]}]}